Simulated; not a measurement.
{"film": "amorphous In–Ga–Zn oxide (In:Ga:Zn = 1:1:2)", "defect": "an oxygen vacancy", "method": "Plane-wave PAW DFT in VASP 6.6.1, with the potentials In_d, Ga_d_GW, Zn, O and H, at 450 eV, in a periodic amorphous cell of about 72 metal atoms, made self-consistent at the one k-point (¼, ¼, ¼). Each run begins with a rough one in PBEsol, which in a charged cell gives a BRMIX warning, as it starts from neutral atoms. Every run is a single point at a structure that r²SCAN relaxed in our DFT code, in a cell that a learned potential had quenched. A defect's structure is a minimum from a search about one site. It needn't be the lowest there, nor its charge the stable one. The cell has one defect for about 100 O, and a uniform background cancels any charge. Its O are matched to the perfect film's by the least movement, which also names any vacant site, and a distance from the defect is from the nearest of that site and its H. r²SCAN and LAK are meta-GGAs, and HSE06 is a screened hybrid. A hyperfine coupling, as ESR or ENDOR sees it, is between the cell's one unpaired electron and a nucleus, with the atoms at rest, scalar relativity and no spin–orbit coupling. It has an isotropic (Fermi contact) part and a dipolar one, and its principal values include both. The core's polarisation is included for O, and left out for the metals. The nuclear g-factors are 5.586 for ¹H, −0.758 for ¹⁷O, 1.231 for ¹¹⁵In, 1.344 for ⁶⁹Ga and 0.350 for ⁶⁷Zn, from PySCF's table. An atom's spin is that within its own sphere, so the atoms' spins add up to less than one, and H's small sphere holds only about 37% of a neutral H atom's. The spread is the share of the atoms over which the spin lies, by the participation ratio of their spins' sizes. The pattern's standard deviation is that in field of all the ESR lines together, resolved splittings included, from the couplings of all the cell's In, Ga and H, taken as those isotopes, over all directions, at a g of 2 and in a much greater field. It isn't one line's width, and where one nucleus gives most of it, ESR may see separate lines. In, Ga and Zn count as bonded to O within 2.65, 2.35 and 2.5 Å, and to H within 2.45, 2.2 and 2.25, and H to O within 1.3.", "film's_making": "The film is modelled by 8 cubic, periodic and stoichiometric cells of 162 atoms, with no surface and no hydrogen of their own. A learned potential cooled each from a melt, at 30 K/ps from 1,900 to 700 K, at no pressure. Most compositions were cooled more slowly, but those like this one then tend to crystallise. r²SCAN relaxed the cells to zero pressure, though a cube keeps a shear stress of about 1 GPa, and aged them: it put a vacancy (neutral, and +2) or a proton at each O, or a hydride beside each metal atom, relaxed, undid that and relaxed again, and kept any form that was over 0.04 eV lower with no O–O or metal–metal bond. A wider search can still find lower ones. A sputtered or ALD film isn't made so, and its structure may differ.", "known_errors": "Such a form is almost never the stable one, and many sites have none. Of about 2,100, 99% lay over the mean of the two neighbouring charges in HSE06, and a neutral H atom by 1.7 to 3.2 eV. In eight small radicals in r²SCAN, each element's largest principal values were on average within 3% of those of PySCF with all electrons. In another, whose spin lies in a p orbital of O, r²SCAN's isotropic part there was 50% too large, and HSE06's 4%. At a Zn with spin in its d shell, the core's term that is left out can exceed the isotropic coupling. In six defects' cells in r²SCAN, four k-points moved the largest isotropic coupling by at most 3%, though in three the gap closed, so a larger cell, which wasn't tried, might not hold the electron so. LAK's and HSE06's values are at r²SCAN's structure, and would differ at their own. No second code has repeated a film.", "lab_check": "Against the largest principal values at ten nuclei, of interstitial Zn in ZnSe, H in CaF₂, muonium in MgO and the radicals ZnH, GaO and InO, HSE06's median miss was 5%, with eight within 30%, which passes our bars of 15% and three quarters. r²SCAN's was 5%, and LAK's 6%. But the only Ga and In among them, in GaO and InO, were 46 and 68% too small in HSE06, 30 and 44% in r²SCAN, and 10 and 12% in LAK. We found no measured coupling of a vacancy, or in a film.", "series": "Hyperfine couplings: oxygen vacancies in amorphous In–Ga–Zn oxide (In:Ga:Zn = 1:1:2)", "cell": {"name": "cell 6, site 122, from a later search", "atoms_with_no_defect": "In18 Ga18 Zn36 O90", "side_Å": 12.8, "film's_density_g/cm³": 5.67}, "charge": "+1", "metals_about_the_vacant_site_in_the_perfect_film": "In2Zn2", "atoms_within_4_Å_of_the_defect_or_described_below,_by_their_numbers_in_this_cell,_xyz_in_Å": "the vacant site: 0.00 0.00 0.00; Zn 51: -1.59 0.99 -0.66; In 8: 1.24 1.40 1.00; In 5: -0.82 -0.99 1.87; Zn 37: 1.46 -1.98 -0.04; O 75: 2.49 -0.16 0.02; O 80: -2.49 0.06 0.86; O 118: 1.14 -0.39 2.47; O 87: -2.16 -0.17 -2.03; O 100: -0.02 -2.74 1.16; O 94: -0.50 1.99 2.36; In 12: -0.89 -1.73 -2.48; O 96: 0.81 -2.54 -1.70; O 103: -1.43 2.84 -0.81; O 114: -2.08 -2.79 -0.77; Zn 68: -3.33 -1.58 0.02; O 128: 1.91 3.28 0.24; Zn 54: -1.34 3.45 1.18; In 3: 3.33 -0.88 1.92; In 17: -1.48 1.02 4.07", "electrons": "one more than O²⁻, OH⁻, H⁻ and H₂ need", "spin's_spread": {"r²SCAN": 0.108, "LAK": 0.1, "HSE06": 0.086}, "atom_with_the_most_spin_in_its_sphere": {"r²SCAN": "In 8", "LAK": "In 8", "HSE06": "In 8"}, "nuclei,_which_are_any_H_and_the_atoms_with_the_most_spin_or_contact_density": [{"nucleus": "¹¹⁵In of atom 8", "neighbours": "O at 2.12, 2.14, 2.22, 2.28 and 2.32 Å; nearest metal Zn at 2.93 Å", "from_the_defect_Å": 2.12, "in_the_perfect_film": "O at 2.12, 2.13, 2.15, 2.21, 2.34 and 2.35 Å; nearest metal Zn at 2.96 Å", "moved_from_there_Å": 0.07, "spin_in_s,_p_and_d": {"r²SCAN": "0.056 0.037 0.005", "LAK": "0.059 0.041 0.004", "HSE06": "0.067 0.038 0.006"}, "isotropic_coupling_MHz": {"r²SCAN": 1697, "LAK": 1645, "HSE06": 1875}, "principal_values_MHz": {"r²SCAN": [1654, 1655, 1781], "LAK": [1596, 1598, 1741], "HSE06": [1828, 1828, 1969]}}, {"nucleus": "¹⁷O of atom 118", "neighbours_(and_how_many_O_each_metal_has)": "In at 2.14 Å (4 O), In at 2.28 Å (6 O), In at 2.32 Å (5 O), In at 2.32 Å (6 O)", "from_the_defect_Å": 2.75, "in_the_perfect_film": "In at 2.21 Å (6 O), In at 2.21 Å (5 O), In at 2.27 Å (6 O), In at 2.34 Å (6 O)", "moved_from_there_Å": 0.11, "spin_in_s,_p_and_d": {"r²SCAN": "0.006 0.042 0.000", "LAK": "0.006 0.043 0.000", "HSE06": "0.008 0.042 0.000"}, "isotropic_coupling_MHz": {"r²SCAN": -58.9, "LAK": -57.8, "HSE06": -66.8}, "principal_values_MHz": {"r²SCAN": [-50.0, -50.7, -76.0], "LAK": [-49.7, -49.8, -73.9], "HSE06": [-57.0, -58.1, -85.2]}}, {"nucleus": "¹⁷O of atom 103", "neighbours_(and_how_many_O_each_metal_has)": "Zn at 1.86 Å (3 O), Zn at 2.06 Å (5 O), Zn at 2.08 Å (4 O), Zn at 2.18 Å (4 O)", "from_the_defect_Å": 3.28, "in_the_perfect_film": "Zn at 1.89 Å (4 O), Zn at 2.04 Å (5 O), Zn at 2.09 Å (4 O), Zn at 2.10 Å (4 O)", "moved_from_there_Å": 0.06, "spin_in_s,_p_and_d": {"r²SCAN": "0.003 0.035 0.000", "LAK": "0.003 0.039 0.000", "HSE06": "0.003 0.033 0.000"}, "isotropic_coupling_MHz": {"r²SCAN": -25.0, "LAK": -27.1, "HSE06": -24.8}, "principal_values_MHz": {"r²SCAN": [-17.9, -18.3, -38.7], "LAK": [-19.9, -20.1, -41.2], "HSE06": [-18.0, -18.4, -37.9]}}, {"nucleus": "⁶⁷Zn of atom 51", "neighbours": "O at 1.86, 1.88 and 2.00 Å; nearest metal Zn at 3.00 Å", "from_the_defect_Å": 1.99, "in_the_perfect_film": "O at 1.89, 1.91, 1.96 and 2.04 Å; nearest metal Zn at 3.03 Å", "moved_from_there_Å": 0.07, "spin_in_s,_p_and_d": {"r²SCAN": "0.009 0.017 0.013", "LAK": "0.007 0.017 0.015", "HSE06": "0.010 0.017 0.011"}, "isotropic_coupling_MHz": {"r²SCAN": 38.6, "LAK": 30.4, "HSE06": 41.4}, "principal_values_MHz": {"r²SCAN": [32.5, 35.8, 47.4], "LAK": [23.5, 27.0, 40.8], "HSE06": [35.6, 38.2, 50.3]}}, {"nucleus": "¹¹⁵In of atom 5", "neighbours": "O at 2.05, 2.09, 2.14 and 2.21 Å; nearest metal In at 3.06 Å", "from_the_defect_Å": 2.27, "in_the_perfect_film": "O at 2.07, 2.11, 2.15, 2.21 and 2.25 Å; nearest metal Zn at 2.95 Å", "moved_from_there_Å": 0.12, "spin_in_s,_p_and_d": {"r²SCAN": "0.023 0.010 0.004", "LAK": "0.021 0.010 0.004", "HSE06": "0.027 0.011 0.005"}, "isotropic_coupling_MHz": {"r²SCAN": 728, "LAK": 613, "HSE06": 764}, "principal_values_MHz": {"r²SCAN": [711, 716, 758], "LAK": [594, 599, 646], "HSE06": [744, 750, 799]}}, {"nucleus": "¹¹⁵In of atom 17", "neighbours": "O at 2.09, 2.11, 2.17, 2.20 and 2.23 Å; nearest metal In at 3.06 Å", "from_the_defect_Å": 4.45, "in_the_perfect_film": "O at 2.09, 2.11, 2.18, 2.19 and 2.21 Å; nearest metal In at 3.05 Å", "moved_from_there_Å": 0.03, "spin_in_s,_p_and_d": {"r²SCAN": "0.005 0.002 0.000", "LAK": "0.004 0.002 0.000", "HSE06": "0.005 0.002 0.000"}, "isotropic_coupling_MHz": {"r²SCAN": 158, "LAK": 119, "HSE06": 151}, "principal_values_MHz": {"r²SCAN": [155, 156, 163], "LAK": [117, 117, 124], "HSE06": [148, 148, 156]}}], "ESR_pattern's_standard_deviation_mT": {"whole": {"r²SCAN": 191.4, "LAK": 181.5, "HSE06": 209.3}, "without_the_nucleus_that_adds_most": {"r²SCAN": 79.2, "LAK": 66.2, "HSE06": 82.1}}, "run_times": ["r²SCAN single point with spin, and hyperfine couplings, in VASP (161 atoms): 2,094 s on 16 vCPUs (AMD EPYC).", "LAK single point with spin, and hyperfine couplings, in VASP (161 atoms): 2,286 s on 16 vCPUs (AMD EPYC).", "HSE06 single point with spin, and hyperfine couplings, in VASP (161 atoms): 3,541 s on 32 vCPUs (AMD EPYC)."]}